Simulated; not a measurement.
{"formula": "Al2Se3", "space_group": "Cc", "property": "point defect", "of": {"defect": "F on Se's site", "site": ["Se", "4a", 0.2021, 0.0889, 0.6288]}, "method": {"name": "HSE06 supercell at one k-point, with the atoms held where r²SCAN left them after a search in PBEsol, and corrected for its size", "program": "VASP 6.6.1, with our DFT code for the band gap and the permittivities, and pydefect 0.10.1 for the correction"}, "notes": ["Only the nearest neighbours are listed, so longer bonds may be left out.", "The remaining notes are on the crystal's structure and ground state.", "The gap in r²SCAN is typically 20 to 30% too narrow, by our tests."], "caution": "Some of these results are doubtful; see the notes after them.", "values": {"host_band_gap_eV": 2.89, "stable_charges": [1, -1], "transition_levels": [{"charges": "+1/-1", "above_valence_band_eV": 1.88, "below_conduction_band_eV": 1.01}]}, "structure": {"cell": {"a": 11.824, "b": 6.78, "c": 7.392, "beta": 121.09}, "sites": [["Al", "4a", 0, 0.0657, 0], ["Al", "4a", 0.1589, 0.4035, 0.4879], ["Se", "4a", 0.0292, 0.4139, 0.1035], ["Se", "4a", 0.2021, 0.0889, 0.6288], ["Se", "4a", 0.3628, 0.4112, 0.1152]], "relaxed_in": "r²SCAN", "starting_structure": "a measured one from the Crystallography Open Database"}, "ground_state": {"method": "r²SCAN", "program": "our DFT code", "energy_above_hull_meV_per_atom": 0, "magnetic_order": "none"}, "notes_on_the_results": {"notes": ["Charges from +1 to −3 were calculated, in a supercell of 50 atoms whose images lie 10.2 Å apart. There, at one mean-value k-point, away from Γ, VASP relaxed 19 defect structures with PBEsol, and then, with r²SCAN, the best at each charge that the defect held. A relaxation stops, often at its first step in the second functional, once it is predicted to gain under 4 meV more in the first or 8 meV in the second, and that gain is counted. One that runs out of steps may have up to 50 meV left. The size correction (after Kumagai and Oba) uses a static permittivity of 7.2 to 10.3 by axis. Of three sites it is on the one that is lowest at a charge of +1, by 0.06 and 1.06 eV in PBEsol. Its other charges were started only there, and on another site its levels may differ.", "VASP then ran HSE06 on four of the defect's structures and on the perfect cell, with the atoms held. Those are the states that were stable in r²SCAN or might become so, and the hybrid hasn't tested any other charge. The valence-band top is the perfect cell's highest level, moved by r²SCAN's step from its k-point to the true top, and the gap of 2.9 eV is HSE06's by our DFT code.", "As the Fermi level rises through the gap, the defect's charge goes from +1 to −1. (+1/−1) lies 1.88 eV above the valence-band top and 1.01 eV below the conduction-band bottom. It takes more than one electron at once (negative U), and there the charge 0 lies 0.34 eV higher.", "Counting from the valence-band top, the study from r²SCAN's energies, in the same gap, has (+1/0) at 1.81 eV; (0/−1) at 1.93 eV. That study's energy at a charge of 0 isn't plain r²SCAN's, whose self-interaction tends to spread a carrier. The trapped electron's energy is taken from its orbital, as calculated in the same structure without that carrier.", "At a charge of +1, it has 2 Al at 1.84 Å, where Se had 2 Al at 2.31 Å, and lies 1.0 Å off the site. At a charge of −1, it has 1 Al at 1.69 Å, where Se had 2 Al at 2.31 Å (of which 1 Al is now 3.19 Å away), and lies 1.2 Å off the site, and one Al atom has moved 0.7 Å towards the defect's site.", "With self-interaction taken out, the study in r²SCAN traps an electron 1.08 eV from the conduction-band bottom, at a charge of 0. Methods can differ by half an eV or more on such a carrier, even on one structure.", "HSE06 often makes so wide a gap too narrow, by a few tenths of an eV or, in the widest, by over 2 eV, so levels may lie further from one edge or both than is given, and one just inside the true gap may be missed."], "on_the_method": {"known_error": "Twenty donors' levels were 0.13 eV from measured ones on average, but the eight deeper than 0.1 eV were 0.3 off and the worst 1.2."}}, "run_times": {"this_property": ["Our DFT code, r²SCAN single point (10 atoms, 36 k-points): 8 s on 4 vCPUs (AMD EPYC).", "Our DFT code, HSE06 single point with band energies (10 atoms, 36 k-points, bands at 5 k-points): 94 s on 16 vCPUs (AMD EPYC).", "Our DFT code, r²SCAN single point with band energies (10 atoms, 75 k-points, bands at 4 k-points): 13 s on 4 vCPUs (AMD EPYC).", "Our DFT code, r²SCAN DFPT Γ-point phonons, permittivity and Born charges with their ground state (10 atoms, 60 k-points, further k-points of its own for the field's response): 46 s on 16 vCPUs (AMD EPYC).", "pydefect, finite-size charge corrections, 26 runs: 2 to 3 s each on 4 vCPUs (AMD EPYC), summing to 59 s.", "Its runs, timed or not, include those on the perfect crystal, and the semilocal search for the defect's structures."]}}